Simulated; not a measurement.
{"formula": "La2ScCrS6", "space_group": "P2_1/c", "property": "lattice thermal conductivity", "of": {"temperature_K": 600}, "method": {"name": "the phonons' Boltzmann equation with three-phonon, four-phonon and isotope scattering but none by spins, and wave-like tunnelling between branches, on forces from r²SCAN", "program": "The DFT code, phono3py 4.13 and FourPhonon 1.3, with our own scripts for the force constants", "known_error": "In our test of r²SCAN near 300 K on 7 crystals with such strongly damped phonons, it was typically a factor of 1.4 from the measured value, and mostly too low. None of those was a metal or a magnet, or held hydrogen."}, "notes": ["The crystal is taken as perfectly ordered, and any mixing of its elements on one kind of site, as in a solid solution, would usually lower the conductivity, and greatly if their masses differ widely.", "The conductivity is a mean over directions, for the perfect lattice as it is at 0 K, whether or not that survives to this temperature.", "The force constants were fitted to the forces in 70 randomly displaced supercells, with Born charges found by perturbation theory with PBEsol+U, on the crystal as relaxed in that, with a U of 2.8 eV on Cr.", "The forces are those of the antiferromagnetic state that was calculated, at 0 K. Heat that the spins carry is left out, and so is their scattering of phonons. That scattering would lower the lattice's part, above all where the spins are disordered. In our test at 300 K, MnF₂, MnO and MnTe, and NiO and Fe₂O₃ with a U, came out at 0.7 to 1.4 times their measured conductivities, but Cr₂O₃ at 3.4 times.", "The strongest bonds set the cubic forces' share, which says little of a loosely held atom.", "The carriers' medians are weighted by the heat that each mode carries, and that of the free path needn't be the product of the other two. These medians follow whichever modes still carry the heat, so more scattering can raise them.", "Branches are counted from the lowest at each wavevector.", "The phonons' mesh has 315 wavevectors, and a listed mode's share of the heat is that of all its equivalent wavevectors together. The modes nearest Γ also stand for the longer waves that the mesh misses, so their shares, and those of the lowest frequencies, depend on the mesh.", "Tunnelling between branches is in the conductivity, and is left out of the shares of the heat and of the medians.", "An element's sites are numbered in the order in which the structure lists them.", "The heat capacity and the diffusivity too are the vibrations' alone.", "Wavevectors q are in the reciprocal axes of the conventional cell.", "The remaining notes are on the crystal's structure and ground state.", "r²SCAN can choose the wrong magnetic order, or give one to a crystal that really has none."], "caution": "Some of these results are doubtful; see the notes after them.", "values": {"conductivity_W_per_m_K": 1.5, "conductivity_by_axis_W_per_m_K": {"a": 1.3, "b": 1.6, "c": 1.6}, "principal_conductivities_W_per_m_K": [1.3, 1.6, 1.7], "isotopically_pure_conductivity_W_per_m_K": 1.5, "conductivity_in_100_nm_grains_W_per_m_K": 1.3, "conductivity_by_axis_within_one_100_nm_grain_W_per_m_K": {"a": 1.1, "b": 1.3, "c": 1.3}, "frequency_below_which_heat_is_carried_in_100_nm_grains_cm-1": {"50%": 53, "90%": 224}, "percent_of_heat_by_the_lowest_three_branches_in_100_nm_grains": 62, "lattice_thermal_diffusivity_mm2_per_s": 0.8, "isochoric_heat_capacity_MJ_per_m3_K": 1.87, "heat_carriers": {"median_free_path_nm": 18, "median_speed_km_per_s": 2.6, "median_lifetime_ps": 6.4, "percent_of_heat_capacity_that_carries_half_the_heat": 0.52}, "frequency_below_which_heat_is_carried_cm-1": {"50%": 47, "90%": 193}, "percent_of_heat_by_frequency_cm-1": {"0 to 50": 52, "50 to 100": 26, "100 to 150": 8, "150 to 200": 5, "200 to 250": 3, "250 to 300": 3, "over 300": 3}, "percent_of_heat_by_branch": {"1": 22, "2": 24, "3": 24, "4": 4, "5": 1, "6": 1, "7 to 60": 25}, "modes_that_carry_the_most_heat": [{"branch": 3, "at": "q = (0, 1/7, 0)", "equivalent_wavevectors": 2, "frequency_cm-1": 37, "speed_km_per_s": 5.2, "lifetime_ps": 13, "percent_of_heat": 3.6}, {"branch": 3, "at": "q = (1/9, 1/7, −1/5)", "equivalent_wavevectors": 4, "frequency_cm-1": 52, "speed_km_per_s": 4.9, "lifetime_ps": 7.8, "percent_of_heat": 3.1}, {"branch": 2, "at": "q = (0, 1/7, 0)", "equivalent_wavevectors": 2, "frequency_cm-1": 24, "speed_km_per_s": 3.4, "lifetime_ps": 25, "percent_of_heat": 3.0}, {"branch": 3, "at": "q = (0, 1/7, 1/5)", "equivalent_wavevectors": 4, "frequency_cm-1": 55, "speed_km_per_s": 4.9, "lifetime_ps": 7.5, "percent_of_heat": 3.0}, {"branch": 3, "at": "q = (1/9, 0, −1/5)", "equivalent_wavevectors": 2, "frequency_cm-1": 33, "speed_km_per_s": 4.9, "lifetime_ps": 13, "percent_of_heat": 2.9}, {"branch": 3, "at": "q = (1/9, 0, 0)", "equivalent_wavevectors": 2, "frequency_cm-1": 35, "speed_km_per_s": 5.0, "lifetime_ps": 12, "percent_of_heat": 2.8}, {"branch": 3, "at": "q = (1/9, 1/7, 0)", "equivalent_wavevectors": 4, "frequency_cm-1": 53, "speed_km_per_s": 4.8, "lifetime_ps": 6.4, "percent_of_heat": 2.5}, {"branch": 2, "at": "q = (0, 0, 1/5)", "equivalent_wavevectors": 2, "frequency_cm-1": 24, "speed_km_per_s": 3.3, "lifetime_ps": 23, "percent_of_heat": 2.4}], "heat_capacity_weighted_anharmonic_linewidth_percent_of_frequency": 4.1, "cubic_forces_at_classical_thermal_displacements_percent_of_harmonic": 24, "four_phonon_percent_of_heat_carrying_phonons_scattering": 11, "tunnelling_percent_of_conductivity": 24}, "structure": {"cell": {"a": 6.489, "b": 7.056, "c": 11.411, "beta": 124.03}, "sites": [["La", "4e", 0.2829, 0.0917, 0.7513], ["Sc", "2a", 0, 0, 0], ["Cr", "2d", 0.5, 0, 0.5], ["S", "4e", 0.1537, 0.021, 0.2576], ["S", "4e", 0.2425, 0.6856, 0.0504], ["S", "4e", 0.3735, 0.199, 0.0516]], "relaxed_in": "r²SCAN", "starting_structure": "a calculated one from the Alexandria database"}, "ground_state": {"method": "r²SCAN", "program": "dft", "energy_above_hull_meV_per_atom": 13, "magnetic_order": "antiferromagnetic"}, "notes_on_the_results": {"notes": ["The direction of the lowest principal value lies 5° from a.", "The conductivity would be 10% higher without four-phonon scattering, and unchanged in the relaxation-time approximation.", "Our own correction for the longest sound waves, which phono3py's mesh samples poorly, gives 13% of the conductivity.", "The grains' walls are taken to scatter every phonon. The conductivity in grains includes 0.36 W/(m K) of tunnelling, which was calculated again with the walls' scattering added to the modes' widths. The values by axis within one grain include tunnelling.", "Tunnelling isn't calculated again for the mean values without four-phonon scattering and with one isotope of each element, but is held at 0.36 W/(m K).", "By the fitted force constants, the lowest optical mode at Γ is 66 cm⁻¹, with 67% of its kinetic energy on La and 22% on S (12% on S2); and the lowest mode of the waves that double the cell, at q = (1/2, 0, 0), is 40 cm⁻¹, moving the atoms mostly along a, with 67% of its kinetic energy on La and 27% on S (18% on S1). Under 40 cm⁻¹ the fit can be off by tens of cm⁻¹, and can hide a weak instability. A mode can be low because its atoms are heavy, so these shares needn't show which atom is held most loosely.", "At 600 K its phonons are strongly damped. Heat then also shifts their frequencies, which is left out, and can change the value by a third or more.", "A separate calculation of its harmonic spectrum, by frozen waves, found no imaginary mode at its own wavevectors.", "The remaining notes are on the crystal's structure and ground state.", "Without a U, the gap in r²SCAN of a compound with moments on an open d shell can be several times too narrow."]}, "run_times": {"this_property": ["Drawing of randomly displaced supercells: 2 s on 4 vCPUs (AMD EPYC).", "r²SCAN single point, 74 runs (spin-polarised): from 19 s (80 atoms, 4 k-points) to 2.3 min (100 atoms, 12 k-points) on 16 vCPUs (AMD EPYC), summing to 68 min.", "PBEsol+U single point (20 atoms, 24 k-points, spin-polarised): 20 s on 4 vCPUs (AMD EPYC).", "PBEsol+U single point, 2 runs (20 atoms, 96 k-points, spin-polarised): 25 to 27 s each on 16 vCPUs (AMD EPYC).", "PBEsol+U relaxation (20 atoms, 54 k-points, spin-polarised, 5 steps): 28 s on 16 vCPUs (AMD EPYC).", "PBEsol+U single point with band energies, 2 runs (20 atoms, 96 k-points, spin-polarised): 32 s (bands at 34 k-points) and 68 s (bands at 202 k-points) on 16 vCPUs (AMD EPYC).", "PBEsol+U DFPT permittivity and Born charges with their ground state (20 atoms, 60 k-points, 120-point k-mesh for the density and further k-points of its own for the field's response, spin-polarised): 11 min on 16 vCPUs (AMD EPYC).", "phono3py and FourPhonon, phonon Boltzmann transport with three-phonon scattering and randomly sampled four-phonon processes, after a fit of force constants to given forces (20 atoms, 315 three-phonon q-points): 6.0 min on 16 vCPUs (AMD EPYC).", "Together these used 24 vCPU-hours."]}}